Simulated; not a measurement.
{"formula": "CaNi4O6", "space_group": "Cmcm", "property": "band gap", "method": {"name": "HSE06, without phonons or spin–orbit coupling", "program": "dft", "known_error": "In our tests HSE06 and r²SCAN disagreed on which magnets are half-metals, as on Co₂MnSi and Co₂FeSi, and we have no test of one spin's gap against measurement."}, "notes": ["HSE06 exaggerates a metal's splitting of the spins, and can make a half-metal of one that really has no such gap, or no moments.", "The calculation keeps the crystal's symmetry, so it could miss a gap that needs orbitals or charges to order, or atoms to pair.", "The remaining notes are on the crystal's structure and ground state.", "r²SCAN+U can choose the wrong magnetic order, or give one to a crystal that really has none."], "caution": "The crystal's structure or ground state is in some doubt; see the notes after the results.", "structure": {"cell": {"a": 3.013, "b": 9.725, "c": 14.766}, "sites": [["Ca", "4c", 0, 0.161, 0.25], ["Ni", "8f", 0, 0.0885, 0.6315], ["Ni", "8f", 0, 0.3621, 0.5418], ["O", "4a", 0, 0, 0], ["O", "4c", 0, 0.8335, 0.25], ["O", "8f", 0, 0.2748, 0.0782], ["O", "8f", 0, 0.4569, 0.653]], "relaxed_in": "r²SCAN+U (U = 2.4 eV on Ni)", "starting_structure": "a calculated one from the Materials Project"}, "values": {"band_gap_eV": 0.0, "gap_of_one_spin_eV": 3.56, "sizes_of_the_largest_moments_within_atomic_spheres_μB": {"Ni": 1.49, "O": 0.13}}, "ground_state": {"method": "r²SCAN+U", "program": "dft", "energy_above_hull_meV_per_atom": 54, "band_gap_eV": 0.0, "magnetic_order": "ferromagnetic"}, "notes_on_the_results": {"notes": ["It is a half-metal in HSE06: the minority spin has a gap of 3.56 eV, with the Fermi level about 0.9 eV above the gap's lower edge.", "In r²SCAN+U it is a half-metal too.", "The remaining notes are on the crystal's structure and ground state.", "The crystal comes out as a metal with its U, which suits insulators: a U favours moments, and an order of charges or orbitals that would open a gap can be missed."]}, "run_times": {"this_property": ["HSE06 single point with band energies, 2 runs (22 atoms, 96 k-points, bands at 8 k-points, spin-polarised): 2.2 to 2.8 min each on 16 vCPUs (AMD EPYC).", "PBEsol+U single point, 2 runs (22 atoms, 15 k-points, spin-polarised): 12 s each on 4 vCPUs.", "PBEsol+U search for the lowest filling of the orbitals (22 atoms, 15 k-points, spin-polarised, light settings): 34 s on 4 vCPUs (Intel Xeon).", "Together these used 85 vCPU-minutes."]}}